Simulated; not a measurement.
{"formula": "LaInS2", "space_group": "P6_3/mmc", "property": "orbital make-up of the electronic states", "method": {"name": "r²SCAN+rVV10, with Löwdin's projections of the states", "program": "our DFT code", "known_error": "In our tests on 61 crystals, our DFT code and VASP agreed within 0.05 eV on a centre and 1 point on a share nine times in ten, but another choice of orbitals often changes a share by 10 to 60% of itself, and typically moves a centre by 0.1 eV, or by 0.3 for an early metal's d and 0.7 for a metal's p."}, "notes": ["Our DFT code projects the states on free atoms' orbitals, made orthogonal by Löwdin's method, and our own script averages over energy, so counts and shares are approximate.", "A shell's centre is the mean energy of the middle 80% of its filled states, over all its element's atoms, and its marks are the means around their 10% and 90% points. Its count includes its share of the bonds, so a formally empty shell has one too.", "Energies are from the valence-band top, and states are counted down to −12 eV, or −17 for La 5d, In 5s, In 5p and S 3p. A shell may have gaps between its marks, so its centre is a mean and needn't be a level. Weight in a distant band can pull a mark far out, and the centre too.", "The shares of the highest filled and the lowest empty state are means over any states that are degenerate with them. Those within 0.3 eV can differ, since a flatter band nearby can outweigh that state.", "The rest of the states lies in shells that aren't named, such as most elements' outer s, or in no orbital, as between the atoms. Most metals' empty p shells aren't projected on, so their neighbours' counts and shares take in part of that weight.", "The d shell of La is wide enough to take in part of the neighbours' states, so its weight in the filled states can be too high.", "The f shell of La is empty in the free atom, so its count is mixed in from other states, and its weight in the filled states depends much on the projection.", "r²SCAN puts the empty f levels of La too low, so their share of the lowest empty states can be too high.", "These states are calculated without spin–orbit coupling, which would split In 5p.", "The remaining notes are on the crystal's structure and ground state.", "The gap in r²SCAN+rVV10 is typically 20 to 30% too narrow, by our tests."], "structure": {"cell": {"a": 4.215, "c": 14.838}, "sites": [["La", "2a", 0, 0, 0], ["In", "2c", "1/3", "2/3", 0.25], ["S", "4f", "1/3", "2/3", 0.6051]], "relaxed_in": "r²SCAN+rVV10", "starting_structure": "a calculated one from the Alexandria database"}, "values": {"filled_shells": {"La 5d": {"electrons_per_atom": 1.8, "centre_eV": null, "lower_mark_eV": null, "upper_mark_eV": -1.3}, "La 4f": {"electrons_per_atom": 0.2, "centre_eV": -1.96, "lower_mark_eV": -4.6, "upper_mark_eV": -0.7}, "In 5s": {"electrons_per_atom": 1.9, "centre_eV": -2.93, "lower_mark_eV": -5.0, "upper_mark_eV": -0.6}, "In 5p": {"electrons_per_atom": 0.9, "centre_eV": null, "lower_mark_eV": null, "upper_mark_eV": -2.1}, "S 3p": {"electrons_per_atom": 4.7, "centre_eV": -2.49, "lower_mark_eV": -4.0, "upper_mark_eV": -1.3}}, "shares_within_0.3_eV_of_the_valence_band_top_percent": {"S 3p": 57, "In 5s": 30, "La 4f": 7, "La 5d": 2, "the rest": 4}, "shares_within_0.3_eV_of_the_conduction_band_bottom_percent": {"In 5p": 35, "La 5d": 31, "S 3p": 14, "La 4f": 12, "In 5s": 1, "the rest": 8}, "shares_of_the_highest_filled_state_percent": {"S 3p": 59, "In 5s": 30, "La 4f": 8, "the rest": 3}, "shares_of_the_lowest_empty_state_percent": {"In 5p": 51, "La 5d": 19, "La 4f": 13, "S 3p": 12, "the rest": 5}}, "ground_state": {"method": "r²SCAN+rVV10", "program": "our DFT code", "energy_above_hull_meV_per_atom": 150, "magnetic_order": "none"}, "notes_on_the_results": {"notes": ["Part of La 5d lies far down, among the s bands, which pull its lower mark down to −12.1 eV, and can pull its centre too, which comes out at −3.84 eV, so neither is given as a value.", "Part of In 5p lies far down, among the s bands, which pull its lower mark down to −12.2 eV, and can pull its centre too, which comes out at −4.26 eV, so neither is given as a value."]}, "run_times": {"this_property": ["Our DFT code, r²SCAN+rVV10 single point with density of states (8 atoms, 147 k-points, 900-point k-mesh for the density of states): 12 s on 16 vCPUs (AMD EPYC)."]}}